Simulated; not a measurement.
{"formula": "BaSr3Pd2O4F4", "space_group": "P4mm", "property": "magnetic ground state among collinear orders", "method": {"name": "r²SCAN", "program": "dft", "known_error": "On oxides and halides that come out as metals without a U in our tests, it told rightly whether a magnet has a net moment or is an antiferromagnet in 25 of 44, and gave moments to 32 of 38 that have no magnetic order. Its competing phases and elements may have used any of our builds. Put on one zero, their energies agreed within 0.13 meV per atom in nine of ten, but about one magnetic run in fifty ended in another state."}, "notes": ["The moments are spins alone, and a site's is that within a sphere whose radius is about 0.4 of its atom's shortest bond.", "A label such as Pd1 counts that element's sites, in the structure's order.", "Without a U, r²SCAN can turn an insulating oxide or halide with moments into a metal.", "r²SCAN can give a metal moments that are too large, or that the real one lacks, and can choose the wrong order."], "caution": "Some of these results are doubtful; see the notes after them.", "values": {"magnetic_order": "ferromagnetic", "kind_of_order_is_decided_in_this_method": false, "net_moment_μB_per_formula_unit": 0.15, "magnetisation_T": 0.008, "site_moments_μB": {"Pd1": 0.08, "O2": 0.03}, "spin_polarisation_at_fermi_level_percent": -55, "list_of_orders": [{"order": "parallel spins", "energy_meV_per_magnetic_atom": 0}, {"order": "no moments", "energy_meV_per_magnetic_atom": 6.1}]}, "structure": {"cell": {"a": 4.071, "c": 13.107}, "sites": [["Ba", "1a", 0, 0, 0], ["Sr", "1a", 0, 0, 0.2789], ["Sr", "1b", 0.5, 0.5, 0.4983], ["Sr", "1b", 0.5, 0.5, 0.7647], ["Pd", "1a", 0, 0, 0.6264], ["Pd", "1b", 0.5, 0.5, 0.1349], ["O", "2c", 0.5, 0, 0.1524], ["O", "2c", 0.5, 0, 0.6334], ["F", "2c", 0.5, 0, 0.3903], ["F", "2c", 0.5, 0, 0.8739]], "relaxed_in": "r²SCAN", "starting_structure": "a calculated one from the Alexandria database"}, "ground_state": {"method": "r²SCAN", "program": "dft", "energy_above_hull_meV_per_atom": 63}, "notes_on_the_results": {"notes": ["By their coarse meshes of k-points, the list's energies can be several meV off.", "The polarisation is averaged over about 0.1 eV, and is negative since it favours the minority spin.", "The magnetic order is undecided, since the lowest states are too close to rank with confidence. The values are for one of them. The pairs that O bridges at over 140° are Pd–O–Pd at 4.07 Å (175°).", "This is the lowest state found from seven collinear starts. The list's distances and energies, per magnetic atom, are from rougher runs with fewer k-points, on the structure relaxed from parallel spins. With the full k-points, and relaxed only where that promised a gain, the best other state lies 2.1 meV per magnetic atom higher. The atoms that count as magnetic here are half of the Pd."]}}